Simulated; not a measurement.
{"formula": "SrCu2", "space_group": "C2/m", "property": "orbital make-up of the electronic states", "method": {"name": "r²SCAN, with Löwdin's projections of the states", "program": "our DFT code", "known_error": "In our tests on 61 crystals, our DFT code and VASP agreed within 0.05 eV on a centre and 1 point on a share nine times in ten, but another choice of orbitals often changes a share by 10 to 60% of itself, and typically moves a centre by 0.1 eV, or by 0.3 for an early metal's d and 0.7 for a metal's p."}, "notes": ["Our DFT code projects the states on free atoms' orbitals, made orthogonal by Löwdin's method, and our own script averages over energy, so counts and shares are approximate.", "A shell's centre is the mean energy of the middle 80% of its filled states, over all its element's atoms, and its marks are the means around their 10% and 90% points. Its count includes its share of the bonds, so a formally empty shell has one too.", "Energies are from the Fermi level, and states are counted down to −12 eV. A shell may have gaps between its marks, so its centre is a mean and needn't be a level. Weight in a distant band can pull a mark far out, and the centre too.", "Densities of states are of both spins, and are converged to about 5%, except beside narrow peaks and in dips. Those at the Fermi level are averaged over about 0.1 eV, so beside a steep edge they take in its tail.", "The empty d shell of Sr is projected on for the shares, and not for the counts.", "The d shell of Sr is wide enough to take in part of the neighbours' states, so its weight at the Fermi level can be too high."], "caution": "Some of these results are doubtful; see the notes after them.", "structure": {"cell": {"a": 11.063, "b": 4.111, "c": 7.238, "beta": 128.28}, "sites": [["Sr", "4i", 0.062, 0, 0.2929], ["Cu", "4i", 0.2732, 0, 0.9091], ["Cu", "4i", 0.3615, 0, 0.3141]], "relaxed_in": "r²SCAN", "starting_structure": "a calculated one from the Alexandria database"}, "values": {"filled_shells": {"Cu 3d": {"electrons_per_atom": 9.8, "centre_eV": -2.97, "lower_mark_eV": -3.9, "upper_mark_eV": -2.1}}, "states_at_the_fermi_level_per_eV_per_atom": 0.49, "mean_states_per_eV_per_atom_in_ranges_from_the_fermi_level": {"−1.5 to 0 eV": 0.37, "−0.3 to 0 eV": 0.41, "0 to 0.3 eV": 0.49, "0 to 1.5 eV": 0.59}, "shares_at_the_fermi_level_percent": {"Sr 4d": 43, "Cu 3d": 11, "the rest": 46}, "states_at_the_fermi_level_per_eV_per_atom_of_its_element": {"Sr 4d": 0.63, "Cu 3d": 0.079}}, "ground_state": {"method": "r²SCAN", "program": "our DFT code", "energy_above_hull_meV_per_atom": 62, "magnetic_order": "none"}, "notes_on_the_results": {"notes": ["Within 1.5 eV of the Fermi level the density of states, per eV and atom and averaged over about 0.1 eV, is highest (0.74) at +1.20 eV. Within 1.5 eV of the Fermi level it is lowest (0.27) at −0.65 eV.", "The rest of the states lies in shells that aren't named, such as most elements' outer s, or in no orbital, as between the atoms. At the Fermi level it is so large that the named shells are a poor description. Most metals' empty p shells aren't projected on, so their neighbours' counts and shares take in part of that weight.", "The remaining notes are on the crystal's structure and ground state.", "Another structure of this formula, one from Alexandria in space group P6/mmm, lies 27 meV per atom below the crystal."]}, "run_times": {"this_property": ["Our DFT code, r²SCAN single point with density of states, 2 runs (6 atoms, 10×10×10 k-mesh, 18×18×18 k-mesh for the density of states): 48 s to 1.7 min each on 16 vCPUs.", "Of these, the runs added for the analysis of the shells (methods run: r²SCAN) used 13 vCPU-minutes.", "Of these, the runs added for the analysis of the Fermi level (methods run: r²SCAN) used 28 vCPU-minutes.", "A calculation may also rest on runs that weren't added for it."]}}